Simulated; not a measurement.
{"formula": "MgGeN2", "space_group": "Pna2_1", "property": "point defect", "of": {"defect": "Fe on Mg's site"}, "method": {"name": "r²SCAN supercell at one k-point, searched from several starting structures in PBEsol, corrected for its size, and set against HSE06's band edges", "program": "VASP 6.6.1, with our DFT code for the band edges and the permittivity, and pydefect 0.10.1 for the correction", "known_error": "Twenty-nine levels of Ti to Cu, nearly all in tetrahedral semiconductors, were 0.2 eV from measured ones on average, but both in gaps of over 3.5 eV were 0.8 too high; formation energies were 0.5 eV off for Schottky and Frenkel pairs, nearly all in halides, and a like calculation of neutral oxygen vacancies was 0.8 eV off."}, "notes": ["Charges from +4 to −2 were calculated, in a supercell of 64 atoms whose images lie 10.0 Å apart. There, at one mean-value k-point, away from Γ, VASP relaxed 33 defect structures with PBEsol, and then, with r²SCAN, the best at each charge that the defect held. A relaxation stops, often at its first step in the second functional, once it is predicted to gain under 4 meV more in the first or 8 meV in the second, and that gain is counted. One that runs out of steps may have up to 50 meV left. The size correction (after Kumagai and Oba) uses a static permittivity of 8.0 to 9.4 by axis.", "Where Fe has a partly filled d or f shell, its levels are less sure, since r²SCAN misplaces such a shell.", "The remaining notes are on the crystal's structure and ground state.", "The gap in r²SCAN is typically 20 to 30% too narrow, by our tests."], "caution": "Some of these results are doubtful; see the notes after them.", "values": {"host_band_gap_eV": 4.14, "stable_charges": [1, 0], "transition_levels": [{"charges": "+1/0", "above_valence_band_eV": 2.26, "below_conduction_band_eV": 1.88}], "formation_energy_with_fermi_level_at_valence_band_top_eV": {"+3": 0.25, "+2": -0.3, "+1": -0.33, "0": 1.93, "-1": 6.38}, "formation_energy_with_fermi_level_in_mid_gap_eV": 1.74, "growth_for_these_energies": {"favours_the_defect": "most", "chemical_potentials_from_elements_at_0_K_eV": {"Fe": -0.1, "Mg": -0.88}, "in_equilibrium_with": ["elemental Ge", "N₂ gas at 1000 K and 1 bar", "solid Fe₃Ge from the Materials Project"]}, "unpaired_electrons": {"+1": 5, "0": 4}, "capture_of_a_carrier": {"charge_before": 0, "captures": "hole", "zero_phonon_line_eV": 2.26, "relaxation_energy_eV": 0.46, "mean_phonon_energy_meV": 74, "huang_rhys_factor": 6.1, "classical_barrier_to_nonradiative_capture_eV": 1.78, "emission_peak_if_radiative_eV": 1.8, "emission_width_at_300_K_eV": 0.46}}, "structure": {"cell": {"a": 5.497, "b": 6.606, "c": 5.171}, "sites": [["Mg", "4a", 0.0849, 0.1234, 0], ["Ge", "4a", 0.0736, 0.6258, 0.0078], ["N", "4a", 0.0598, 0.6066, 0.3673], ["N", "4a", 0.1006, 0.1439, 0.406]], "relaxed_in": "r²SCAN", "starting_structure": "a calculated one from the Materials Project"}, "ground_state": {"method": "r²SCAN", "program": "our DFT code", "energy_above_hull_meV_per_atom": 0, "magnetic_order": "none"}, "notes_on_the_results": {"notes": ["Aligned by the mean electrostatic potential, HSE06's valence-band top lies 0.58 eV below r²SCAN's, and its conduction-band bottom 0.18 eV above r²SCAN's, whose gap is 3.38 eV with the supercell's settings. Unless it is said below, a deep level stays put while those edges move, so its depth changes by that edge's shift.", "No negative state was found to be stable in the gap (though the crossing (0/−1) lies only 0.31 eV inside the conduction band).", "At a charge of 0, with four unpaired electrons and 93% of the atoms' spin on one Fe, it has 4 N at 2.04 to 2.09 Å, where Mg had 4 N at 2.07 to 2.11 Å. At a charge of +1, with five unpaired electrons and 85% of the atoms' spin on one Fe, it has 4 N at 1.97 to 2.01 Å, where Mg had 4 N at 2.07 to 2.11 Å.", "At a charge of 0 the defect can capture a hole from the valence-band top, which frees 2.26 eV. The atoms then move, by 0.9 amu^½ Å in mass-weighted distance, and give 0.46 eV to phonons, so the emission peaks at 1.80 eV. Of that relaxation, 0.20 eV is the correction for the cell's size, mostly for the ions' polarisation beyond it. The motion and its forces are only those within the cell. By the forces that set off that motion, the phonons' mean energy is 74 meV, and so the Huang–Rhys factor is 6.1. That makes the band 0.43 eV wide at half its height in the cold, and 0.46 eV at 300 K. The two states' parabolas cross 1.8 eV up, which is the classical barrier to capture without light. Any error in HSE06's gap passes into these energies. Stiff modes rule the phonons' mean energy, so the Huang–Rhys factor is a lower bound. This isn't the light of a transition within Fe's own d or f shells, which wasn't calculated. In our tests in GaN, this method's emission peaks were 0.15 to 0.9 eV too low.", "With the Fermi level at the valence-band top, the formation energy is 1.14 eV at a charge of +4 and 11.87 eV at −2. By these runs those charges are never stable, and in a larger cell the defect may not keep them.", "N₂ is taken as no richer than at 1000 K and 1 bar, and all else is at 0 K. With the Fermi level less than 0.33 eV above the valence-band top its energy is below zero, so it would form until it had pushed the Fermi level back.", "The size correction reaches 2.0 eV, so the energy at a charge of +3 is less sure. An electron that might trap itself beside it wasn't sought. Only the nearest neighbours are listed, so longer bonds may be left out. HSE06 often makes so wide a gap too narrow, by a few tenths of an eV or, in the widest, by over 2 eV, so levels may lie further from one edge or both than is given, and one just inside the true gap may be missed. The edges' error also passes into the formation energies of charged states, and of those with a shallow or localised carrier.", "The remaining notes are on the crystal's structure and ground state.", "An estimate puts this formula's other structure higher. It rests on a stored DFT result in our DFT code's r²SCAN+rVV10, shifted by a fit to the scale of our DFT code's r²SCAN. Only the shift depends on a structure that a learned potential relaxed."]}, "run_times": {"this_property": ["Our DFT code, r²SCAN single point (16 atoms, 54 k-points): 16 s on 4 vCPUs (AMD EPYC).", "Our DFT code, HSE06 single point with band energies (16 atoms, 36 k-points, bands at 1 k-point): 32 s on 16 vCPUs (Intel Xeon).", "Our DFT code, r²SCAN single point with band energies (16 atoms, 108 k-points, bands at 4 k-points): 24 s on 4 vCPUs (AMD EPYC).", "Our DFT code, r²SCAN DFPT Γ-point phonons, permittivity and Born charges with their ground state (16 atoms, 54 k-points, 54-point k-mesh for the density and further k-points of its own for the field's response): 37 s on 16 vCPUs (AMD EPYC).", "pydefect, finite-size charge corrections, 39 runs: 2 to 4 s each on 4 vCPUs, summing to 90 s.", "Its runs, timed or not, include those on the perfect crystal, and any on an element, but not those behind its hull of competing phases."]}}